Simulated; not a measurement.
{"series": "Loss of F from RhFₙ as a radical, in the gas", "what_changes": "the number of ligands, n", "about": "These values are gathered from the members' own records, and the series may have further members that aren't given here. A pair of members is compared in the methods that have both. The methods disagree on it if two put it in opposite orders, each by more than any stated margin, and it's otherwise too close to tell if one is within that margin. Signs are counted likewise. A percentage is null where the mean size is within the margin. Agreement between methods doesn't show that they're right.", "quantities": [{"quantity": "the reaction's enthalpy at 298 K, in kJ/mol", "methods_and_checks": ["Single points, in Gaussian bases, on PBE0-D3(BJ) structures, with shared vibrational and spin–orbit terms. CCSD(T) is in a triple-zeta basis, with MP2's correction to quadruple zeta. A member may never have been made. The check that follows covers only the members that are marked as within it. On 30 measured transition metals' bond enthalpies (nearly all to F, Cl or methyl, and none of them to Zr or Hf), ωB97M-V is off by a mean of 18 kJ/mol (4.8%), and passes the marks that were set beforehand."], "members": [{"member": "RhF3", "note": "The DFT code warned of RhF3 in CCSD(T) (reference not lowest), so that method's value is less sure. The DFT code warned of RhF2 in CCSD(T) (reference not lowest), so that method's value is less sure.", "ωB97M-V": 234.0, "PBE0-D3(BJ)": 245.6, "r²SCAN-D4": 299.4, "ωB97M(2)": 247.5, "CCSD(T)": 238.8}, {"member": "RhF2", "note": "RhF has a degenerate ground state, whose spin–orbit lowering (about 14 kJ/mol to first order) is treated only roughly, and may be missed in part or wholly. Every method shares that error. The DFT code warned of RhF2 in CCSD(T) (reference not lowest), so that method's value is less sure. Its own record has more doubts.", "ωB97M-V": 421.3, "PBE0-D3(BJ)": 429.4, "r²SCAN-D4": 451.4, "ωB97M(2)": 432.5, "CCSD(T)": 434.2}, {"member": "RhF", "note": "RhF has a degenerate ground state, whose spin–orbit lowering (about 14 kJ/mol to first order) is treated only roughly, and may be missed in part or wholly. Every method shares that error. In ωB97M-V, Rh is a mixture of spins (⟨S²⟩ is 0.85, against 0.75 for a pure doublet), and its energy isn't corrected for that. Rh has a degenerate ground state, whose spin–orbit lowering (about 13 kJ/mol to first order) is treated only roughly, and may be missed in part or wholly. Every method shares that error. The methods disagree on the spin of Rh: the quartet is lower in PBE0-D3(BJ) and r²SCAN-D4 and ωB97M(2). Every value is for the doublet. The DFT code warned of Rh in CCSD(T) (excited root, other roots), so that method's value is less sure. Its own record has more doubts.", "ωB97M-V": 410.7, "PBE0-D3(BJ)": 405.8, "r²SCAN-D4": 431.1, "ωB97M(2)": 416.5, "CCSD(T)": 425.9}], "agreement": {"margin": 4.0, "all methods": {"on_each_member's_sign": {"agree": 3, "disagree": 0}, "on_each_pair's_order": {"agree": 3, "disagree": 0}}, "PBE0-D3(BJ) against ωB97M-V": {"on_each_member's_sign": {"agree": 3, "disagree": 0}, "on_each_pair's_order": {"agree": 3, "disagree": 0}, "mean_difference": 4.93, "mean_absolute_difference_as_percent_of_the_mean_size": 2.3, "mean_absolute_difference_in_changes_between_members_as_percent_of_their_mean_size": 8.8}, "r²SCAN-D4 against ωB97M-V": {"on_each_member's_sign": {"agree": 3, "disagree": 0}, "on_each_pair's_order": {"agree": 3, "disagree": 0}, "mean_difference": 38.6, "mean_absolute_difference_as_percent_of_the_mean_size": 10.9, "mean_absolute_difference_in_changes_between_members_as_percent_of_their_mean_size": 24.0}, "ωB97M(2) against ωB97M-V": {"on_each_member's_sign": {"agree": 3, "disagree": 0}, "on_each_pair's_order": {"agree": 3, "disagree": 0}, "mean_difference": 10.2, "mean_absolute_difference_as_percent_of_the_mean_size": 2.9, "mean_absolute_difference_in_changes_between_members_as_percent_of_their_mean_size": 4.1}, "CCSD(T) against ωB97M-V": {"on_each_member's_sign": {"agree": 3, "disagree": 0}, "on_each_pair's_order": {"agree": 3, "disagree": 0}, "mean_difference": 11.0, "mean_absolute_difference_as_percent_of_the_mean_size": 3.1, "mean_absolute_difference_in_changes_between_members_as_percent_of_their_mean_size": 5.6}}}, {"quantity": "the length of the bond that breaks, in Å", "methods_and_checks": ["Relaxed in PBE0-D3(BJ), in the DFT code. On 33 measured gas-phase bond lengths, PBE0-D3(BJ) is off by a mean of 0.009 Å (0.5%), and passes the marks that were set beforehand."], "members": [{"member": "RhF3", "PBE0-D3(BJ)": 1.845}, {"member": "RhF2", "PBE0-D3(BJ)": 1.838}, {"member": "RhF", "PBE0-D3(BJ)": 1.936}]}]}